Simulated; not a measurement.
{"formula": "SrAg2GeF8", "space_group": "P2/m", "property": "relaxed structure and formation energy", "method": {"name": "r²SCAN", "program": "dft", "known_error": "On oxides and halides in our tests, it missed measured formation enthalpies by 0.07 eV per atom and volumes by 1% on average. Its competing phases and elements may have used one too. Put on one zero, their energies agreed within 0.13 meV per atom in nine of ten, but about one magnetic run in fifty ended in another state."}, "notes": ["The hull is built from a list of measured and predicted phases of these elements, in the same method. Most of those were relaxed by a learned potential and then loosely by DFT, which in a few left the potential's cell as it was.", "In our tests the cohesive energies of 22 transition metals missed by 0.4 eV per atom on average, and a compound carries its elements' errors in proportion.", "A label such as F1 counts that element's sites, in the structure's order.", "Our list of phases has no other structure of this formula, so none was compared.", "r²SCAN puts Cu's and Ag's filled d levels too high, so such a compound's gap is typically 1 to 2 eV too narrow, and can close."], "values": {"formation_energy_eV_per_atom": -2.538, "energy_above_hull_meV_per_atom": 69, "cohesive_energy_eV_per_atom": 4.07, "band_gap_eV": 2.19, "gap_is_direct": true, "least_direct_gap_eV": 2.19, "density_g_per_cm3": 4.99, "volume_Å3_per_atom": 14.63, "magnetic_order": "none", "dimensions_of_bonding": 3, "is_polar": false, "nearest_neighbours_Å": {"Ge–F": 1.79, "Ag–F": 2.36, "Sr–F": 2.44}, "neighbours": {"Ag": "6 F (2 at 2.36, 2 at 2.48 and 2 at 2.57 Å)", "Sr": "8 F (2 at 2.44, 4 at 2.58 and 2 at 2.69 Å)", "Ge": "6 F (2 at 1.79 and 4 at 1.82 Å) [GeF₆ octahedron, angles 85 to 95°]", "F1": "2 Ag at 2.36 Å and 2 Sr at 2.44 and 2.69 Å", "F2": "1 Ge at 1.79 Å and 2 Ag at 2.48 Å", "F3": "1 Ge at 1.82 Å, 1 Ag at 2.57 Å and 1 Sr at 2.58 Å"}, "shortest_distances_of_other_pairs_Å": {"Ag–Ag": 3.5, "Sr–Ge": 3.61, "Ag–Ge": 3.78, "Ag–Sr": 3.83}, "lowest_mixture_of_other_formulas": [{"formula": "SrGeF6", "space_group": "R-3m", "share_of_atoms": 0.667, "formation_energy_eV_per_atom": -3.331, "structure_is_by_analogy": true}, {"formula": "AgF", "space_group": "P6_3/mmc", "share_of_atoms": 0.333, "formation_energy_eV_per_atom": -1.159, "structure_is_from": "our own calculations"}], "energy_above_that_mixture_meV_per_atom": 69}, "structure": {"cell": {"a": 4.37, "b": 7.218, "c": 5.602, "beta": 96.47}, "sites": [["Ag", "2i", 0, 0.2575, 0], ["Sr", "1g", 0.5, 0, 0.5], ["Ge", "1h", 0.5, 0.5, 0.5], ["F", "2m", -0.0013, 0, 0.2587], ["F", "2n", 0.1477, 0.5, 0.3045], ["F", "4o", 0.3754, 0.3146, 0.6866]], "relaxed_in": "r²SCAN", "before_relaxation": {"source": "a calculated one from the Alexandria database", "space_group": "P2/m", "cell": {"a": 4.564, "b": 7.257, "c": 5.764, "beta": 94.67}, "sites": [["Ag", "2i", 0, 0.2569, 0], ["Sr", "1g", 0.5, 0, 0.5], ["Ge", "1h", 0.5, 0.5, 0.5], ["F", "2m", 0.0411, 0, 0.2584], ["F", "2n", 0.1691, 0.5, 0.3014], ["F", "4o", 0.3626, 0.3124, 0.6797]]}}, "notes_on_the_results": {"notes": ["DFT reaches this structure both by itself and after a learned potential has taken the relaxation's first steps. No distortion of lower symmetry was looked for, except any that an order of spins or orbitals brings, so the crystal may be unstable against one.", "Through its 6 F, Ag shares edges with 2 Ag and 2 Sr, and corners with 2 Sr and 4 Ge. Through its 8 F, Sr shares edges with 4 Ag, 2 Sr and 2 Ge, and corners with 4 Ag. Through its 6 F, Ge shares edges with 2 Sr, and corners with 8 Ag.", "The formation energy is relative to fcc Ag, fcc Sr (ferromagnetic in r²SCAN, unlike the real metal; the moments lower that metal by about 8 meV per Sr atom), diamond Ge and F₂ molecules.", "The AgF in the mixture lies 20 meV per atom below a measured form, which is in space group Fm-3m (COD 9008598).", "No moments survive from a start with parallel spins.", "The band gap is direct, at Γ."]}, "run_times": {"relaxation_and_ground_state": ["The learned potential PET-MAD, first guess at the structure, which DFT may not use (12 atoms): 21 s on 4 vCPUs (AMD EPYC).", "r²SCAN single point, 3 runs (12 atoms): from 14 s (48 k-points, spin-polarised) to 18 s (224 k-points) on 4 vCPUs (AMD EPYC), summing to 47 s.", "r²SCAN relaxation, 2 runs (12 atoms): 12 s (48 k-points, 5 steps) and 12 s (36 k-points, 6 steps) on 4 vCPUs (AMD EPYC).", "r²SCAN single point with band energies (12 atoms, 48 k-points, bands at 124 k-points): 8 s on 16 vCPUs (AMD EPYC).", "r²SCAN single point with band energies (12 atoms, 48 k-points, bands at 5 k-points): 8 s on 4 vCPUs (AMD EPYC).", "Together these used 8.8 vCPU-minutes."]}}